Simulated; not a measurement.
{"formula": "Ag2ZnSnTeS3", "space_group": "Cm", "property": "spin–orbit splittings at the band edges", "method": {"name": "r²SCAN with spin–orbit coupling", "program": "dft", "known_error": "In our tests on 11 semiconductors with no atom heavier than tellurium, r²SCAN's split-off energies were typically 5% under the measured ones (in Carrier and Wei, arXiv:cond-mat/0403409), while its gaps are usually too narrow, and its spin splittings have had only one test against measurement (Sakano et al., arXiv:1205.3005)."}, "notes": ["The bands, and so the gap, were made self-consistent with spin–orbit coupling, with no atom moved.", "Coordinates of k are in the reciprocal axes of the conventional cell.", "The remaining notes are on the crystal's structure and ground state.", "The ground state's two gaps alone don't show whether spin–orbit coupling has inverted the bands.", "r²SCAN+rVV10 puts Cu's and Ag's filled d levels too high, so such a compound's gap is typically 0.6 to 1.1 eV too narrow, and can close."], "caution": "Some of these results are doubtful; see the notes after them.", "values": {"r²SCAN_gap_without_the_coupling_eV": 0.36, "r²SCAN_gap_with_the_coupling_eV": 0.35, "valence_top_at": "near k = (0.08, 0, −0.04)", "conduction_bottom_at": "near k = (0, 0.01, 0)", "valence_spin_splitting_meV": 13, "valence_spin_splitting_coefficient_α_eV_Å": 0.51, "conduction_spin_splitting_meV": 12, "conduction_spin_splitting_coefficient_α_eV_Å": 0.71}, "structure": {"cell": {"a": 8.11, "b": 7.781, "c": 7.404, "beta": 123.28}, "sites": [["Ag", "4b", 0, 0.2048, 0], ["Zn", "2a", 0.4929, 0, 0.458], ["Sn", "2a", 0.9841, 0, 0.4739], ["Te", "2a", 0.3864, 0, 0.7382], ["S", "2a", 0.8362, 0, 0.6823], ["S", "4b", 0.372, 0.2468, 0.2395]], "relaxed_in": "r²SCAN+rVV10", "starting_structure": "a calculated one from the Open Quantum Materials Database"}, "ground_state": {"method": "r²SCAN+rVV10", "program": "dft", "energy_above_hull_meV_per_atom": 80, "magnetic_order": "none"}, "notes_on_the_results": {"notes": ["r²SCAN's gap with the coupling, 0.35 eV, is well under HSE06's with spin–orbit coupling, 0.89, which can make the spin splittings many times too large.", "Without the coupling, neither edge is a threefold level that lies clear of the other bands, so no split-off energy is given.", "Spins at the valence edge: the band's two branches lie 13 meV apart. The edge lies 0.065 Å⁻¹ from Γ, where time reversal makes them meet, and 3.2 meV higher than the band there. Near Γ they part by 2αk, with a linear coefficient α of 0.51 eV Å along [0 1 0], 0.19 roughly along [1 0 −1], and next to nothing at right angles to both. The spins mix Rashba's pattern with Dresselhaus's. Their component along any one axis makes up at most 89% of their squared length, with each direction of k weighted by its splitting squared. By the same measure, Rashba's pattern makes up 68%.", "Spins at the conduction edge: the band's two branches lie 12 meV apart. The edge lies 0.008 Å⁻¹ from Γ, where time reversal makes them meet, and 3.3 meV lower than the band there. Near Γ they part by 2αk, with a linear coefficient α of 0.71 eV Å along [0 1 0], 0.61 along [3 0 −2], and next to nothing at right angles to both. The spins circle round the point at right angles to k, in Rashba's pattern. Their component along any one axis makes up at most 58% of their squared length, with each direction of k weighted by its splitting squared. By the same measure, Rashba's pattern makes up 93%."]}, "run_times": {"this_property": ["r²SCAN single point, 2 runs (8 atoms): 9 s (45 k-points) and 18 s (180 k-points) on 4 vCPUs (AMD EPYC).", "r²SCAN single point with band energies (8 atoms, 128 k-points, bands at 172 k-points): 12 s on 16 vCPUs (AMD EPYC).", "r²SCAN single point with band energies (8 atoms, 128 k-points, bands at 15 k-points): 18 s on 4 vCPUs (AMD EPYC).", "r²SCAN+SOC single point with band energies (8 atoms, 75 k-points, with a search for the band edges over many further k-points): 31 s on 16 vCPUs (AMD EPYC).", "Together these used 14 vCPU-minutes."]}}